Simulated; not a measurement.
{"formula": "Ba2Cu2ThTe5", "space_group": "C2/m", "property": "band gap", "method": {"name": "HSE06, without phonons or spin–orbit coupling, but for the values that name the coupling", "program": "dft", "known_error": "In our tests on 80 compounds of Cu or Ag, HSE06 missed the measured gap by 0.35 eV on average, and was usually too narrow."}, "notes": ["The change that spin–orbit coupling makes to the gap is from HSE06 made self-consistent with it.", "Coordinates of k are in the reciprocal axes of the conventional cell."], "structure": {"cell": {"a": 15.006, "b": 4.496, "c": 10.364, "beta": 115.52}, "sites": [["Ba", "4i", 0.1752, 0, 0.6955], ["Cu", "4i", 0.4508, 0, 0.7168], ["Th", "2a", 0, 0, 0], ["Te", "2d", 0, 0.5, 0.5], ["Te", "4i", 0.1501, 0, 0.3196], ["Te", "4i", 0.3764, 0, 0.0636]], "relaxed_in": "r²SCAN+rVV10", "starting_structure": "a calculated one, made by putting other elements into a structure from the Materials Project or the Crystallography Open Database and relaxing it with the learned potential PET-OMat"}, "values": {"band_gap_eV": 0.71, "gap_type": "indirect", "valence_top_at": "Γ", "conduction_bottom_at": "zone-boundary point k = (1, 0, 0)", "least_direct_gap_eV": 0.89, "least_direct_gap_at": "zone-boundary point k = (1, 0, 0)", "band_gap_with_spin_orbit_eV": 0.51, "least_direct_gap_with_spin_orbit_eV": 0.82}, "ground_state": {"method": "r²SCAN+rVV10", "program": "dft", "energy_above_hull_meV_per_atom": 0, "band_gap_eV": 0.44, "band_gap_with_spin_orbit_eV": 0.27, "magnetic_order": "none"}, "run_times": {"this_property": ["HSE06 single point with band energies (10 atoms, 54 k-points, bands at 3 k-points): 43 s on 16 vCPUs (Intel Xeon).", "HSE06 single point, 2 runs (10 atoms): 16 s (54 k-points) and 24 s (16 k-points) on 16 vCPUs.", "HSE06+SOC single point (10 atoms, 16 k-points): 2.6 min on 16 vCPUs (Intel Xeon).", "Together these used 63 vCPU-minutes."]}}